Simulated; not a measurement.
{"subject": "Diffusion of one Mo adatom on Cu(110)", "series": ["Adatoms on Cu(110), in which the adatom changes", "Mo adatoms on metals' fcc (110) faces, in which the substrate's metal changes"], "substrate": "The cell has Cu₈₄ and one adatom, in 10.07 × 10.68 Å at 90°, and is 23.1 Å high. It was cut from the fcc crystal (a = 3.561 Å in r²SCAN+rVV10), with close-packed rows along x, and its lowest 36 atoms are held. The clean slab was relaxed in each semilocal method, also from one random shake, which found nothing lower by over 0.02 eV. No other reconstruction was tried, whatever the real face does.", "method": {"r²SCAN+rVV10": "Plane-wave PAW in the DFT code, with a cutoff of 450 eV (the middle of a smooth one), 3 × 3 k-points centred on Γ, Gaussian smearing of 0.15 eV extrapolated to zero, and a dipole correction. Spin is collinear, with a free moment. Each site and saddle is converged to 0.03 eV/Å on DFT's own forces, and each saddle's DFT curvature along its path is negative or nearly zero, unless a doubt says otherwise. Forces had an SCF tolerance of 1e-6 eV an atom, which is looser than the default. Each energy had the default, and the program's search for lower electronic states.", "PBEsol": "Converged in the same way at its own lattice constant (+0.1%), with a cutoff of 420 eV. Its points began at r²SCAN+rVV10's, and it had no search of its own for other sites or paths.", "RPBE": "Converged in the same way at its own lattice constant (+3.2%), with a cutoff of 420 eV. Its points began at r²SCAN+rVV10's, and it had no search of its own for other sites or paths.", "search": "The learned potential PET-MAD-S v1.6.0 and then PET-OMat-S v1.0.0, corrected to this case's 24 r²SCAN+rVV10 points, proposed the structures. From 7 unlike places it found 1 site and traced 2 paths between sites, and 2 exchanges with one surface atom, of which DFT followed the lowest if it came within about 0.6 eV of the hops. Every energy here is DFT's, but which sites a saddle joins, and the stability of each point in other directions, rest on that corrected potential.", "left_out": "The energies have no zero-point or thermal part, and no spin–orbit coupling. The cell is neutral, and the surface has no defects but those named."}, "known_errors": ["Against 87 measured barriers on flat faces, mostly of metals, r²SCAN+rVV10's median error is 26% (0.08 eV), more often too high than too low, which misses our mark of 20%. Between cases that share an adatom or a substrate and differ by over 0.1 eV, it has the right order in 169 of 186 pairs, with a mean error of 47% of the mean difference. The measurements have errors too, and those of different laboratories sometimes differ severalfold. On the 67 that all three have, the median errors are 25% in r²SCAN+rVV10, 26% in PBEsol and 19% in RPBE.", "Against 26 measured adsorption energies of metal atoms, nearly all on metals, r²SCAN+rVV10's median error is 26% (0.53 eV; always guessing the measured median gives 15%), and it binds too strongly in 21. That misses our mark of 10%.", "A harder search from other starts, begun on another potential, was made for 24 random cases of this sort. It changed none of 31 barriers by over 0.03 eV, and 2 more had a value in only one of the searches. Rearranged structures are only met by chance, and it met one over 0.1 eV below the usual search's lowest in 1 of those cases. In one its lowest site was 1.6 eV (20%) higher.", "In 15 random cases on flat metals, two more layers with a finer k-mesh and more vacuum changed barriers by a mean of 0.01 eV (2% of their mean size) and at most 0.03 eV, and adsorption energies by a mean of 0.04 eV (1% or less of their mean size) and at most 0.14 eV. In 1 case the larger cell gave no barrier. In one more the two cells' lowest sites were unlike structures, 2.8 eV apart.", "In 11 random cases on flat metals, a wider cell changed barriers by a mean of 0.01 eV (3% of their mean size) and at most 0.07 eV, and adsorption energies by a mean of 0.04 eV (1% of their mean size) and at most 0.11 eV. In one more the two cells' lowest sites were unlike structures, 1.1 eV apart."], "meanings": "An adsorption energy is from the clean slab and the free atom, and is negative where the atom binds. A barrier for hopping is the highest saddle on the lowest route that was found from the adatom's lowest site to a copy of it, less that site's energy. A structure counts as rearranged, and not as a site, if an atom of the slab has left its place, or if the adatom lies over 2 Å below where it would touch the slab from above (by covalent radii). In an exchange the adatom takes a surface atom's place, and that atom becomes the adatom. Its barrier also counts from the lowest site.", "doubts": ["Some of these results are doubtful; see the notes after them."], "energies_eV": {"barrier for hopping, in the easiest direction": {"r²SCAN+rVV10": 0.151, "PBEsol": 0.183, "RPBE": 0.154}, "barrier for hopping, in any other direction": {"r²SCAN+rVV10": 1.277, "PBEsol": 1.656, "RPBE": 1.227}, "barrier for exchange with a surface atom": {"r²SCAN+rVV10": 0.234, "PBEsol": 0.161, "RPBE": 0.16}, "adsorption energy": {"r²SCAN+rVV10": -3.061, "PBEsol": -3.675, "RPBE": -2.57}, "adsorption energy in the rearranged structure": {"r²SCAN+rVV10": -3.433}}, "agreement_between_methods": ["The barrier for hopping spans 0.032 eV among these 3 methods, or 20% of their mean size.", "The adsorption energy spans 1.105 eV among these 3 methods, or 36% of their mean size.", "Of the easiest hop and exchange, the easiest hop is lower in r²SCAN+rVV10, while exchange is lower in PBEsol, while the two lie within 0.02 eV in RPBE.", "They agree on the sign of each energy that more than one of them gives."], "rates_per_second": {"about": "At 25, 100, 250 and 400 °C, for crossing one copy of that saddle from the site that its barrier counts from, by transition-state theory with no tunnelling or recrossing. Every method takes r²SCAN+rVV10's prefactors, which treat the adatom alone, on a held slab, as a quantum harmonic oscillator. The prefactors haven't been checked against measurements, and an error of 0.1 eV in a barrier changes a rate 49-fold at 25 °C and 5.6-fold at 400 °C.", "hopping, in the easiest direction": {"prefactor": "1.5e12, 1.5e12, 1.5e12, 1.5e12 (from vibrations of 1.9, 3.6 and 4.0 THz at the site, and 3.9 and 4.4 THz across the saddle)", "note": "The barrier is under 3 kT from 400 °C in r²SCAN+rVV10 and RPBE. The motion is then no longer by separate hops, and the rate is only a scale.", "r²SCAN+rVV10": "4.3e9, 1.4e10, 5.4e10, 1.1e11", "PBEsol": "1.2e9, 5.2e9, 2.7e10, 6.6e10", "RPBE": "3.8e9, 1.3e10, 5.0e10, 1.1e11", "fastest_over_slowest": "3.5, 2.7, 2, 1.7"}, "hopping, in any other direction": {"prefactor": "3.5e12, 3.5e12, 3.5e12, 3.5e12 (from vibrations of 1.9, 3.6 and 4.0 THz at the site, and 2.0 and 3.7 THz across the saddle)", "r²SCAN+rVV10": "9.2e-10, 2.0e-5, 1.7e0, 9.6e2", "PBEsol": "3.6e-16, 1.5e-10, 3.9e-4, 1.4e0", "RPBE": "6.4e-9, 9.4e-5, 5.3e0, 2.3e3", "fastest_over_slowest": "1.8e7, 6.2e5, 1.4e4, 1.6e3"}, "exchange with a surface atom": {"prefactor": "1.5e12, 1.5e12, 1.5e12, 1.5e12 (assumed to be that for hopping in the easiest direction, so these rates may be tenfold off or more)", "note": "The barrier is under 3 kT from 400 °C in PBEsol and RPBE. The motion is then no longer by separate hops, and the rate is only a scale.", "r²SCAN+rVV10": "1.7e8, 1.1e9, 8.6e9, 2.7e10", "PBEsol": "2.9e9, 1.0e10, 4.3e10, 9.6e10", "RPBE": "3.0e9, 1.1e10, 4.4e10, 9.7e10", "fastest_over_slowest": "18, 10, 5.2, 3.6"}}, "routes_in_r²SCAN+rVV10": {"barrier for hopping, in the easiest direction": "The route runs along the close-packed rows. On the corrected potential the route has 1 move, of 2.5 Å, and advances by (-2.5, 0.0) Å.", "barrier for hopping, in any other direction": "The route runs across the close-packed rows. On the corrected potential the route has 1 move, of 3.6 Å, and advances by (0.0, -3.6) Å.", "barrier for exchange with a surface atom": "On the corrected potential the Cu atom that is pushed out ends 4.6 Å from where the adatom was, across the close-packed rows."}, "sites_and_saddles_in_r²SCAN+rVV10": {"lowest site": {"place": "a hollow of the trough", "nearest_neighbours_A": "1 Cu at 2.60, 4 Cu at 2.63", "height_over_the_clean_slab's_outermost_atom_A": 1.41, "most_displaced_atom_of_the_slab": "Cu, by 0.07 Å", "adatom's_Bader_charge_e": 0.4, "adatom's_Hirshfeld_moment_muB": 3.74, "cell's_moment_muB": 4.09, "change_in_the_work_function_eV": -0.38, "atoms_around_the_adatom_A": "Mo 0.00 0.00 0.00; Cu -0.01 0.00 -2.60; Cu 1.25 1.85 -1.39; Cu 1.25 -1.85 -1.39; Cu -1.26 -1.84 -1.39; Cu -1.26 1.84 -1.39; Cu 2.49 0.00 -2.49; Cu -2.52 0.00 -2.49"}, "saddle of the hop in the easiest direction": {"energy_over_the_lowest_site_eV": 0.151, "place": "a long bridge, in the trough", "nearest_neighbours_A": "2 Cu at 2.45, 2 Cu at 2.74", "height_over_the_clean_slab's_outermost_atom_A": 1.35, "most_displaced_atom_of_the_slab": "Cu, by 0.24 Å", "adatom's_Bader_charge_e": 0.41, "adatom's_Hirshfeld_moment_muB": 3.7, "cell's_moment_muB": 4.06, "change_in_the_work_function_eV": -0.36, "adatom's_rough_share_of_the_motion_along_the_path": 0.91, "atoms_around_the_adatom_A": "Mo 0.00 0.00 0.00; Cu 0.00 -2.02 -1.39; Cu 0.00 2.02 -1.39; Cu 1.23 0.00 -2.45; Cu -1.23 0.00 -2.45; Cu -2.47 -1.77 -1.30; Cu -2.47 1.77 -1.30; Cu 2.47 1.77 -1.30; Cu 2.47 -1.77 -1.30"}, "saddle of the hop in another direction": {"energy_over_the_lowest_site_eV": 1.277, "place": "a short bridge, on a row", "nearest_neighbours_A": "2 Cu at 2.54", "height_over_the_clean_slab's_outermost_atom_A": 2.15, "most_displaced_atom_of_the_slab": "Cu, by 0.05 Å", "adatom's_Bader_charge_e": 0.3, "adatom's_Hirshfeld_moment_muB": 4.7, "cell's_moment_muB": 5.12, "change_in_the_work_function_eV": -0.49, "adatom's_rough_share_of_the_motion_along_the_path": 0.98, "atoms_around_the_adatom_A": "Mo 0.00 0.00 0.00; Cu -1.29 0.00 -2.18; Cu 1.31 0.01 -2.18; Cu 0.01 -1.78 -3.28; Cu 0.01 1.78 -3.28; Cu -1.25 -3.55 -2.14; Cu -3.77 0.00 -2.14; Cu -1.25 3.55 -2.14; Cu 1.27 -3.55 -2.14; Cu 1.27 3.56 -2.14; Cu 3.79 0.00 -2.14"}, "saddle of the exchange": {"energy_over_the_lowest_site_eV": 0.234, "nearest_neighbours_A": "1 Cu at 2.48, 1 Cu at 2.50, 1 Cu at 2.57, 1 Cu at 2.75, 1 Cu at 2.78", "height_over_the_clean_slab's_outermost_atom_A": 1.17, "most_displaced_atom_of_the_slab": "Cu, by 0.83 Å", "adatom's_Bader_charge_e": 0.4, "adatom's_Hirshfeld_moment_muB": 3.47, "cell's_moment_muB": 3.83, "change_in_the_work_function_eV": -0.24, "adatom's_rough_share_of_the_motion_along_the_path": 0.33, "atoms_around_the_adatom_A": "Mo 0.00 0.00 0.00; Cu 0.39 -2.31 -0.82; Cu 0.38 2.16 -1.20; Cu -0.91 0.25 -2.39; Cu 1.57 0.21 -2.24; Cu -2.03 -1.54 -1.12; Cu -2.10 1.96 -1.12; Cu 2.77 -1.58 -1.11; Cu 2.85 2.01 -1.14; Cu 0.35 -1.58 -3.55; Cu -3.41 0.21 -2.28; Cu 0.36 2.03 -3.63"}, "end of the exchange": {"nearest_neighbours_A": "1 Cu at 2.59, 3 Cu at 2.61, 2 Cu at 2.62, 1 Cu at 2.66, 1 Cu at 2.69", "height_over_the_clean_slab's_outermost_atom_A": 0.28, "most_displaced_atom_of_the_slab": "Cu, by 2.70 Å, with its neighbours 1 Cu at 2.37, 1 Cu at 2.38, 1 Cu at 2.41, 1 Cu at 2.55, 1 Mo at 2.61 Å", "place": "in the place of the atom that it pushed out", "adatom's_Bader_charge_e": 0.52, "adatom's_Hirshfeld_moment_muB": 2.86, "cell's_moment_muB": 3.42, "change_in_the_work_function_eV": -0.07, "atoms_around_the_adatom_A": "Mo 0.00 0.00 0.00; Cu 2.58 -0.01 -0.28; Cu -1.64 -1.83 0.87; Cu 1.27 1.78 -1.43; Cu -2.60 0.08 -0.24; Cu 1.27 -1.79 -1.42; Cu -1.28 1.79 -1.43; Cu -1.29 -1.80 -1.48; Cu -0.01 0.00 -2.69; Cu -0.06 -3.52 -0.21; Cu -0.01 3.52 -0.27; Cu 2.51 -0.01 -2.72; Cu -2.54 0.00 -2.71"}}, "clean_surface": {"work_function_eV": {"r²SCAN+rVV10": 4.44, "PBEsol": 4.48, "RPBE": 4.18}, "top_layer's_d_band_centre_from_the_Fermi_level_eV": {"r²SCAN+rVV10": {"Cu": -2.43}}}, "free_atom": {"moment_muB": {"r²SCAN+rVV10": 6.0, "PBEsol": 6.0, "RPBE": 6.0}}, "notes_on_the_results": {"doubts": ["The search met a structure in which the atom has gone beneath the surface, or displaced or reacted with its atoms, and which is 0.37 eV lower in r²SCAN+rVV10. So any barriers are those of a metastable adatom. In r²SCAN+rVV10 that structure is the exchange's end.", "The methods give the adatom unlike spins at its lowest site, with 3.7 μB in r²SCAN+rVV10, 2.7 μB in PBEsol and 3.5 μB in RPBE."]}, "run_times": ["r²SCAN+rVV10 relaxation of a bulk metal in the DFT code (1 atoms): 8 s on 8 vCPUs (AMD EPYC).", "r²SCAN+rVV10 relaxation of a clean slab (84 atoms): 425 s on 16 vCPUs (AMD EPYC).", "search for sites and paths on the learned potential PET-MAD-S v1.6.0 (85 atoms): 764 s on 8 vCPUs (AMD EPYC).", "r²SCAN+rVV10 single points that steer the search in the DFT code, 6 runs (85 atoms): 186 to 348 s each on 16 vCPUs (AMD EPYC).", "search for sites and paths on the learned potential PET-OMat-S v1.0.0, corrected to the DFT points so far, 3 runs (85 atoms): 106 to 364 s each on 8 vCPUs (AMD EPYC, Intel Xeon).", "r²SCAN+rVV10 points that settle a minimum, and its search for lower states, in the DFT code, 2 runs (85 atoms): 822 to 971 s each on 16 vCPUs (AMD EPYC).", "r²SCAN+rVV10 points that settle a saddle, and its search for lower states, in the DFT code, 3 runs (85 atoms): 762 to 822 s each on 16 vCPUs (AMD EPYC).", "r²SCAN+rVV10 single point of a clean slab, with the search for lower states, in the DFT code (84 atoms): 434 s on 16 vCPUs (AMD EPYC).", "r²SCAN+rVV10 states of a free atom in the DFT code (1 atoms): 25 s on 8 vCPUs (AMD EPYC).", "r²SCAN+rVV10 single points for the adatom's vibrations in the DFT code, 3 runs (85 atoms): 649 to 778 s each on 16 vCPUs (AMD EPYC).", "PBEsol relaxation of a bulk metal in the DFT code (1 atoms): 7 s on 8 vCPUs (AMD EPYC).", "PBEsol relaxation of a clean slab, 2 runs (84 atoms): 30 to 245 s each on 16 vCPUs (AMD EPYC).", "PBEsol single point of a clean slab, with the search for lower states, in the DFT code (84 atoms): 241 s on 16 vCPUs (AMD EPYC).", "PBEsol states of a free atom in the DFT code (1 atoms): 10 s on 8 vCPUs (AMD EPYC).", "PBEsol points that settle a minimum, and its search for lower states, in the DFT code (85 atoms): 478 s on 16 vCPUs (AMD EPYC).", "PBEsol points that settle a saddle, and its search for lower states, in the DFT code, 3 runs (85 atoms): 553 to 757 s each on 16 vCPUs (AMD EPYC).", "RPBE relaxation of a bulk metal in the DFT code (1 atoms): 6 s on 8 vCPUs (AMD EPYC).", "RPBE relaxation of a clean slab, 2 runs (84 atoms): 29 to 254 s each on 16 vCPUs (AMD EPYC).", "RPBE single point of a clean slab, with the search for lower states, in the DFT code (84 atoms): 245 s on 16 vCPUs (AMD EPYC).", "RPBE states of a free atom in the DFT code (1 atoms): 9 s on 8 vCPUs (AMD EPYC).", "RPBE points that settle a minimum, and its search for lower states, in the DFT code (85 atoms): 455 s on 16 vCPUs (AMD EPYC).", "RPBE points that settle a saddle, and its search for lower states, in the DFT code, 3 runs (85 atoms): 543 to 773 s each on 16 vCPUs (AMD EPYC, Intel Xeon)."]}